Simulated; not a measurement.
{"formula": "Ca3Te2Se", "space_group": "Immm", "property": "Seebeck coefficient against doping and temperature", "of": {"carriers": "electrons"}, "method": {"name": "Boltzmann equation at a constant relaxation time, on r²SCAN's bands with spin–orbit coupling and without rVV10", "program": "The DFT code and BoltzTraP2 26.3.1", "known_error": "In our only tests with gaps over 1 eV in r²SCAN, on three oxides and TiCoSb, whose gaps reach 2.2 eV, it fell short of all 14 measured coefficients, typically by a third."}, "notes": ["BoltzTraP2 interpolated the bands from 305 k-points that symmetry leaves distinct, and misses further points near the edges by about 1 meV.", "Each mass is that of one parabolic band with as many electrons and the same conductivity or Seebeck coefficient.", "The values without an axis are for grains of all orientations side by side.", "While one sign of carrier conducts, the coefficient depends on how the relaxation time changes with energy, and not on its length. The second set of values has scattering in proportion to the density of states, which in doped crystals missed measurements by more, nearly always falling short, and sometimes had the wrong sign.", "The highest power factor is sought among the dopings of 10¹⁷ to 10²¹ per cm³ that give the coefficient the carriers' own sign, and leave the Fermi level within 0.5 eV of the gap.", "Doping only moves the Fermi level in the static crystal's bands, which is crude at 10²¹ per cm³. Phonon drag and polarons are left out, and whether the crystal can be so doped or so heated isn't calculated.", "The remaining notes are on the crystal's structure and ground state.", "The gap in r²SCAN+rVV10 is typically 20 to 30% too narrow, by our tests.", "With spin–orbit coupling a gap in r²SCAN+rVV10 is usually too narrow, so it needn't be nearer the real one than the gap without."], "caution": "Some of these results are doubtful; see the notes after them.", "values": {"net_doping_per_cm3": [1e+18, 1e+19, 1e+20, 1e+21], "seebeck_coefficient_microvolt_per_K": {"300 K": [-490, -295, -122, -29], "600 K": [-581, -384, -195, -59], "900 K": [-633, -435, -242, -86]}, "seebeck_coefficient_with_scattering_by_density_of_states_microvolt_per_K": {"300 K": [-432, -241, -86, -14], "600 K": [-529, -333, -151, -33], "900 K": [-584, -386, -197, -52]}, "seebeck_coefficient_by_axis_microvolt_per_K": {"a": {"300 K": [-495, -300, -125, -29], "600 K": [-585, -388, -198, -58], "900 K": [-637, -439, -245, -84]}, "b": {"300 K": [-484, -290, -121, -28], "600 K": [-580, -382, -195, -57], "900 K": [-634, -436, -243, -85]}, "c": {"300 K": [-493, -298, -121, -31], "600 K": [-578, -380, -190, -61], "900 K": [-629, -431, -238, -91]}}, "conductivity_over_relaxation_time_1e18_per_ohm_m_s": {"300 K": [0.073, 0.73, 7.1, 58], "600 K": [0.069, 0.69, 6.8, 58], "900 K": [0.066, 0.66, 6.5, 58]}, "conductivity_over_relaxation_time_by_axis_1e18_per_ohm_m_s": {"a": {"300 K": [0.07, 0.71, 7.1, 63], "600 K": [0.07, 0.69, 6.9, 62], "900 K": [0.068, 0.68, 6.7, 61]}, "b": {"300 K": [0.081, 0.8, 7.5, 64], "600 K": [0.075, 0.75, 7.3, 63], "900 K": [0.071, 0.71, 7.0, 62]}, "c": {"300 K": [0.067, 0.67, 6.7, 48], "600 K": [0.064, 0.64, 6.2, 49], "900 K": [0.06, 0.6, 5.8, 50]}}, "undoped_seebeck_coefficient_microvolt_per_K": {"900 K": -237}, "undoped_seebeck_coefficient_with_scattering_by_density_of_states_microvolt_per_K": {"900 K": 183}, "undoped_seebeck_coefficient_by_axis_microvolt_per_K": {"a": {"900 K": -69}, "b": {"900 K": -382}, "c": {"900 K": -300}}, "undoped_conductivity_over_relaxation_time_1e18_per_ohm_m_s": {"900 K": 0.00014}, "undoped_conductivity_over_relaxation_time_by_axis_1e18_per_ohm_m_s": {"a": {"900 K": 0.00016}, "b": {"900 K": 0.00013}, "c": {"900 K": 0.00012}}, "undoped_carriers_of_each_sign_per_cm3": {"900 K": 1200000000000000.0}, "fermi_level_above_the_conduction_band_bottom_eV": {"300 K": [-0.08, -0.02, 0.07, 0.35], "600 K": [-0.22, -0.1, 0.04, 0.34], "900 K": [-0.38, -0.2, 0.0, 0.33]}, "conductivity_mass_in_electron_masses": {"300 K": [0.39, 0.39, 0.4, 0.48], "600 K": [0.41, 0.41, 0.41, 0.48], "900 K": [0.43, 0.43, 0.43, 0.49]}, "seebeck_mass_in_electron_masses": {"300 K": [0.98, 0.98, 1.0, 0.98], "600 K": [0.99, 0.99, 0.99, 1.0], "900 K": [0.98, 0.99, 0.99, 1.0]}, "highest_power_factor_over_relaxation_time_1e10_W_per_m_K2_s": {"300 K": 11, "600 K": 28, "900 K": 48}, "doping_at_that_power_factor_per_cm3": {"300 K": 9e+19, "600 K": 2e+20, "900 K": 4e+20}, "seebeck_coefficient_at_that_power_factor_microvolt_per_K": {"300 K": -132, "600 K": -144, "900 K": -144}, "gap_of_these_bands_eV": 1.73}, "structure": {"cell": {"a": 4.372, "b": 6.224, "c": 13.181}, "sites": [["Ca", "2a", 0, 0, 0], ["Ca", "4i", 0, 0, 0.345], ["Te", "4j", 0.5, 0, 0.1692], ["Se", "2d", 0.5, 0, 0.5]], "relaxed_in": "r²SCAN+rVV10", "starting_structure": "a calculated one from the Alexandria database"}, "ground_state": {"method": "r²SCAN+rVV10", "program": "dft", "energy_above_hull_meV_per_atom": 23, "magnetic_order": "none"}, "notes_on_the_results": {"notes": ["The bands have a gap of 1.73 eV, against a gap of 1.93 eV without spin–orbit coupling.", "Within 0.3 eV of their bottom, the conduction bands have minima at the zone-boundary point k = (0.5, 0, 0.5) (2 valleys) and at the zone-boundary point k = (0, 0, 1) (one valley, 0.01 eV higher). Here k is in the reciprocal axes of the conventional cell. Valleys with a barrier of under 15 meV between them count as one.", "The undoped values hang on the gap, and the coefficient above all on the assumption that electrons and holes have the same relaxation time. At 900 K the two sets disagree even in its sign, so the bands alone don't settle it. At 900 K they hold only for a perfect crystal, since a real one's defects can outnumber so few carriers. At 900 K the coefficient can be tens of μV/K off, since the sums count no state over 18 kT from the Fermi level. At 300 and 600 K the gap is too wide for the sums to give them."]}, "run_times": {"this_property": ["r²SCAN single point, 2 runs (6 atoms): 6 s (48 k-points) and 9 s (192 k-points) on 4 vCPUs (AMD EPYC).", "r²SCAN single point with band energies, 2 runs (6 atoms, 48 k-points): 7 s (bands at 24 k-points) and 15 s (bands at 78 k-points) on 4 vCPUs (AMD EPYC).", "r²SCAN+SOC single point with band energies, 3 runs (6 atoms, 48 k-points): from 11 s (bands at 42 k-points) to 31 s (bands at 124 k-points) on 16 vCPUs, summing to 69 s.", "BoltzTraP2, band interpolation and Boltzmann transport (6 atoms, 6 bands, 305 irreducible k-points): 5 s on 4 vCPUs (AMD EPYC).", "BoltzTraP2, band interpolation and search for valleys (6 atoms, 6 bands, 305 irreducible k-points): 4 s on 4 vCPUs (AMD EPYC).", "Together these used 21 vCPU-minutes."]}}